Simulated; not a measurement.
{"formula": "Na2V(CO3)(SO4)", "space_group": "P2_1/m", "property": "altermagnetism and spin splitting", "method": {"name": "r²SCAN+U (U = 1 eV on V)", "program": "dft", "known_error": "Its classing of a given order agreed with a second analysis for all 137 antiferromagnets in our tests, so it is as sure as the calculated order and structure."}, "notes": ["These values belong to the calculated collinear order, which may well not be the real one, and another order would have others.", "In the calculated order, spins are opposed in half of the V–V pairs at 4.81 Å and in half at 5.10 Å. The real crystal's pattern can be another.", "The remaining notes are on the crystal's structure and ground state.", "In our tests on oxides, the gap in r²SCAN with a U missed measured ones by 0.5 eV on average, and was about as often too wide as too narrow.", "r²SCAN+U can choose the wrong magnetic order, or give one to a crystal that really has none."], "structure": {"cell": {"a": 5.226, "b": 6.667, "c": 8.98, "beta": 91.14}, "sites": [["Na", "4f", 0.2316, 0.0024, 0.2872], ["V", "2e", 0.7815, 0.25, 0.1429], ["C", "2e", 0.7181, 0.25, 0.4183], ["S", "2e", 0.2806, 0.25, 0.9171], ["O", "2e", 0.1754, 0.25, 0.0697], ["O", "2e", 0.5278, 0.25, 0.3216], ["O", "2e", 0.5658, 0.25, 0.929], ["O", "2e", 0.6862, 0.25, 0.556], ["O", "2e", 0.9431, 0.25, 0.3582], ["O", "4f", 0.1901, 0.0711, 0.835]], "relaxed_in": "r²SCAN+U (U = 1 eV on V)", "starting_structure": "a calculated one from the Materials Project"}, "values": {"is_altermagnet": false, "largest_spin_moment_within_a_sphere_μB": 2.24}, "ground_state": {"method": "r²SCAN+U", "program": "dft", "energy_above_hull_meV_per_atom": 95, "magnetic_order": "antiferromagnetic"}, "notes_on_the_results": {"notes": ["It isn't an altermagnet, since a translation takes one spin's atoms to the other's, which makes the two spins' bands the same at every k-point. None of the orders that were searched is one."]}}